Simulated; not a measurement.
{"formula": "LaMg11In", "space_group": "C2/m", "property": "Bader charges", "method": {"name": "r²SCAN, with Bader's analysis of the density", "program": "our DFT code", "known_error": "In our tests on over 100 crystals, our DFT code's and VASP's mean charges of an element differed by 0.01 e in the median, and by about 0.3 e at most, in perchlorates, where our DFT code's match a calculation with all the electrons."}, "notes": ["Sites are numbered by element in the order of the structure's list, and are given only where an element's atoms differ by 0.05 e or more.", "A Bader charge is not an oxidation state: in a salt it's usually smaller, and in an alloy it also counts how the atoms share the space.", "Our own script averages the atoms' charges, and gives any maximum of the density on a bond between two like atoms of a non-metal or metalloid to those atoms.", "Electrons between the atoms, as in an electride, count as an atom's unless the density has a maximum there."], "values": {"mean_charges_e": {"La": 1.12, "Mg": 0.72, "In": -4.57}, "charges_of_unlike_sites_e": {"Mg1": 0.91, "Mg2": 0.73, "Mg3": 0.69, "Mg4": 0.69}, "mean_basin_volumes_Å3": {"La": 30.0, "Mg": 15.5, "In": 66.8}, "electrons_outside_the_atoms_per_formula_unit": 4.42}, "structure": {"cell": {"a": 5.89, "b": 14.6, "c": 7.804, "beta": 111.84}, "sites": [["La", "2a", 0, 0, 0], ["Mg", "2c", 0, 0, 0.5], ["Mg", "4e", 0.25, 0.25, 0], ["Mg", "8j", 0.1085, 0.3933, 0.2146], ["Mg", "8j", 0.1736, 0.1764, 0.3539], ["In", "2d", 0, 0.5, 0.5]], "relaxed_in": "r²SCAN", "starting_structure": "a calculated one from the Alexandria database"}, "ground_state": {"method": "r²SCAN", "program": "our DFT code", "energy_above_hull_meV_per_atom": 10, "magnetic_order": "none"}, "notes_on_the_results": {"notes": ["The density has maxima away from the nuclei, whose 4.42 electrons per formula unit belong to no atom.", "The basins leave out 14% of the cell, where the density is under 0.001 electrons per bohr³ or belongs to no atom."]}, "run_times": {"this_property": ["Our DFT code, r²SCAN single point with Bader charges (13 atoms, 375 k-points): 26 s on 16 vCPUs (AMD EPYC)."]}}